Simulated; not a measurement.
{"formula": "Bi2ZnO4", "space_group": "C2/m", "property": "Bader charges", "method": {"name": "r²SCAN, with Bader's analysis of the density", "program": "our DFT code", "known_error": "In our tests on over 100 crystals, our DFT code's and VASP's mean charges of an element differed by 0.01 e in the median, and by about 0.3 e at most, in perchlorates, where our DFT code's match a calculation with all the electrons."}, "notes": ["A Bader charge is not an oxidation state: in a salt it's usually smaller, and in an alloy it also counts how the atoms share the space.", "Our own script averages the atoms' charges, and gives any maximum of the density on a bond between two like atoms of a non-metal or metalloid to those atoms.", "The values leave out spin–orbit coupling.", "The remaining notes are on the crystal's structure and ground state.", "The gap of an oxide of Zn, Cd, In or tetravalent Sn in r²SCAN is often half the real one."], "caution": "The crystal's structure or ground state is in some doubt; see the notes after the results.", "values": {"mean_charges_e": {"Bi": 1.84, "Zn": 1.34, "O": -1.25}, "mean_basin_volumes_Å3": {"Bi": 20.8, "Zn": 9.4, "O": 13.6}}, "structure": {"cell": {"a": 10.321, "b": 3.416, "c": 6.657, "beta": 116.09}, "sites": [["Bi", "4i", 0.2024, 0, 0.7278], ["Zn", "2a", 0, 0, 0], ["O", "4i", 0.1691, 0, 0.2997], ["O", "4i", 0.376, 0, 0.0575]], "relaxed_in": "r²SCAN", "starting_structure": "a calculated one from the Materials Project"}, "ground_state": {"method": "r²SCAN", "program": "our DFT code", "energy_above_hull_meV_per_atom": 61, "magnetic_order": "none"}, "notes_on_the_results": {"notes": ["The remaining notes are on the crystal's structure and ground state.", "The crystal's relaxation began in space group P-1 with 14 atoms in the primitive cell, and ended within 0.03 Å of the higher symmetry of space group C2/m.", "Another structure of this formula, one built by analogy with a form of ZnSb₂O₄, in space group P4_2/mbc, lies 12 meV per atom below the crystal."]}, "run_times": {"this_property": ["Our DFT code, r²SCAN single point with Bader charges (7 atoms, 432 k-points): 16 s on 4 vCPUs (AMD EPYC)."]}}